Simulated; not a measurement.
{"formula": "C13H13ClN4O", "space_group": "P-1", "property": "band gap", "method": {"name": "HSE06, without phonons or spin–orbit coupling, but for the values that name the coupling", "program": "dft", "known_error": ""}, "notes": ["Coordinates of k are in the reciprocal axes of the conventional cell."], "structure": {"cell": {"a": 8.044, "b": 8.755, "c": 9.086, "alpha": 82.39, "beta": 82.4, "gamma": 73.92}, "sites": [["C", "2i", 0.0035, 0.0148, 0.1867], ["C", "2i", 0.0525, 0.2234, 0.6645], ["C", "2i", 0.0667, 0.371, 0.6945], ["C", "2i", 0.0877, 0.2413, 0.0961], ["C", "2i", 0.1426, 0.1555, 0.5369], ["C", "2i", 0.1766, 0.9, 0.8247], ["C", "2i", 0.175, 0.4474, 0.5996], ["C", "2i", 0.2003, 0.7351, 0.8606], ["C", "2i", 0.2421, 0.7722, 0.2161], ["C", "2i", 0.2527, 0.2318, 0.4431], ["C", "2i", 0.2694, 0.3776, 0.4749], ["C", "2i", 0.3101, 0.9814, 0.8319], ["C", "2i", 0.3412, 0.7816, 0.3441], ["H", "2i", -0.0034, 0.4243, 0.7933], ["H", "2i", 0.1294, 0.0414, 0.5134], ["H", "2i", 0.1855, 0.4254, -0.0001], ["H", "2i", 0.1857, 0.5617, 0.6244], ["H", "2i", 0.2478, 0.6482, 0.2043], ["H", "2i", 0.2791, 0.7433, 0.4518], ["H", "2i", 0.2628, 0.1123, 0.8255], ["H", "2i", 0.2987, 0.8235, 0.1126], ["H", "2i", 0.3245, 0.1779, 0.345], ["H", "2i", 0.3401, 0.2443, 0.0535], ["H", "2i", 0.3513, 0.903, 0.345], ["H", "2i", 0.3562, 0.4365, 0.4027], ["H", "2i", 0.473, 0.7038, 0.3299], ["O", "2i", 0.4625, 0.9184, 0.8516], ["N", "2i", 0.0556, 0.8568, 0.2355], ["N", "2i", 0.0776, 0.6618, 0.9017], ["N", "2i", 0.1306, 0.0864, 0.1447], ["N", "2i", 0.2156, 0.31, 0.0453], ["Cl", "2i", 0.4082, 0.6062, 0.8531]], "relaxed_in": "r²SCAN+rVV10", "starting_structure": "a measured one from the Crystallography Open Database"}, "values": {"band_gap_eV": 3.58, "gap_type": "indirect, but nearly direct", "valence_top_at": "zone-boundary point k = (0, 0, 0.5)", "conduction_bottom_at": "zone-boundary point k = (0, 0.5, 0.5)", "least_direct_gap_eV": 3.59, "least_direct_gap_at": "zone-boundary point k = (0, 0.5, 0.5)", "band_gap_with_spin_orbit_eV": 3.58}, "ground_state": {"method": "r²SCAN+rVV10", "program": "dft", "energy_above_hull_meV_per_atom": 241, "band_gap_eV": 2.8, "magnetic_order": "none"}, "notes_on_the_results": {"notes": ["Spin–orbit coupling doesn't change the gap in r²SCAN on this structure, and so is taken not to change HSE06's."]}, "run_times": {"this_property": ["HSE06 single point with band energies (64 atoms, 18 k-points, bands at 6 k-points): 35 s on 32 vCPUs (Intel Xeon).", "r²SCAN single point, 2 runs (64 atoms): 6 s (3×3×3 k-mesh) and 26 s (80 k-points) on 16 vCPUs.", "r²SCAN single point with band energies, 2 runs (64 atoms, 3×3×3 k-mesh): 7 s (bands at 15 k-points) and 14 s (bands at 94 k-points) on 16 vCPUs (AMD EPYC).", "r²SCAN+SOC single point with band energies (64 atoms, 3×3×3 k-mesh, with a search for the band edges over many further k-points): 19 s on 16 vCPUs (AMD EPYC).", "Together these used 38 vCPU-minutes.", "Of these, the runs added for a study of the band edges with spin–orbit coupling (methods run: r²SCAN, r²SCAN+SOC) used 19 vCPU-minutes.", "A calculation may also rest on runs that weren't added for it."]}}